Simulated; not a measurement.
{"formula": "GeTe2O6", "space_group": "C2/c", "property": "electric field gradients and quadrupole couplings", "method": {"name": "r²SCAN", "program": "dft", "known_error": "In our tests on 74 crystals, 83 quadrupole couplings of various elements lay typically 10% from the measured ones, and within 25% four times in five, though small ones can be far off."}, "notes": ["The gradients are for atoms at rest. Vzz is the tensor's principal value of largest size. A coupling is the size of eQVzz/h, for the isotope's tabulated quadrupole moment Q (Stone, IAEA, INDC(NDS)-0833, 2021). A site's number counts its element's sites in the structure's order.", "Spin–orbit coupling is left out, which can move the gradients at and beside Te. In our tests it moved some heavy elements' by next to nothing, and Bi's in Bi₂Se₃ by over half.", "The remaining notes are on the crystal's structure and ground state.", "The gap in r²SCAN is typically 20 to 30% too narrow, by our tests."], "structure": {"cell": {"a": 10.451, "b": 9.842, "c": 9.033, "beta": 124.97}, "sites": [["Ge", "4e", 0, 0.1969, 0.25], ["Te", "8f", 0.1618, 0.4714, 0.5273], ["O", "8f", 0.0858, 0.4884, 0.6714], ["O", "8f", 0.0966, 0.2872, 0.4555], ["O", "8f", 0.1415, 0.1005, 0.2534]], "relaxed_in": "r²SCAN", "starting_structure": "a calculated one from the Alexandria database"}, "values": {"sites": {"Ge": {"Vzz_1e21_V_per_m2": -5.13, "asymmetry": 0.51, "isotope": "73Ge", "quadrupole_coupling_size_MHz": 24.3, "highest_NQR_line_MHz": 3.97}, "Te": {"Vzz_1e21_V_per_m2": -47.7, "asymmetry": 0.28}, "O1": {"Vzz_1e21_V_per_m2": 10.9, "asymmetry": 0.45, "Vzz_axis": "at 15° to its shortest bond (to Te)", "isotope": "17O", "quadrupole_coupling_size_MHz": 6.73, "highest_NQR_line_MHz": 1.95}, "O2": {"Vzz_1e21_V_per_m2": 13.5, "asymmetry": 0.7, "Vzz_axis": "at 27° to its shortest bond (to Ge)", "isotope": "17O", "quadrupole_coupling_size_MHz": 8.34, "highest_NQR_line_MHz": 2.32}, "O3": {"Vzz_1e21_V_per_m2": 11.5, "asymmetry": 0.64, "Vzz_axis": "at 23° to its shortest bond (to Ge)", "isotope": "17O", "quadrupole_coupling_size_MHz": 7.13, "highest_NQR_line_MHz": 2.0}}}, "ground_state": {"method": "r²SCAN", "program": "dft", "energy_above_hull_meV_per_atom": 106, "magnetic_order": "none"}, "notes_on_the_results": {"notes": ["By Löwdin's projections, O1's p orbital along the axis of Vzz holds 1.47 electrons, and the two across it 1.78 each on average; O2's p orbital along the axis of Vzz holds 1.45 electrons, and the two across it 1.81 each on average; O3's p orbital along the axis of Vzz holds 1.48 electrons, and the two across it 1.79 each on average. These counts move charge from anions to cations, so they compare only between sites with like neighbours, and to about 0.03 electron. In our tests such counts followed large changes of a gradient, but not always those of about 10%.", "The remaining notes are on the crystal's structure and ground state.", "The crystal lies 106 meV per atom above another structure of this formula, a measured one (COD 2017124) in space group P2_1/c."]}, "run_times": {"this_property": ["r²SCAN single point with electric field gradients (18 atoms, 96 k-points): 8 s on 16 vCPUs (AMD EPYC).", "r²SCAN single point (18 atoms, 96 k-points): 11 s on 16 vCPUs (AMD EPYC).", "Together these used 5.1 vCPU-minutes."]}}